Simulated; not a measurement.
{"formula": "TlPaWO6", "space_group": "Imma", "property": "relaxed structure and formation energy", "method": {"name": "r²SCAN", "program": "dft", "known_error": "On compounds of Pa to Cm in our tests, with or without rVV10, it missed over 50 measured formation enthalpies by 0.07 to 0.08 eV per atom and 147 volumes by 2.2% on average. Its competing phases and elements may have used any of our builds. Put on one zero, their energies agreed within 0.13 meV per atom in nine of ten, but about one magnetic run in fifty ended in another state."}, "notes": ["The values with spin–orbit coupling rest on a further run, with no atom moved. All the others leave it out. With Pa to Cm we haven't tested the coupling's effect on the formation energy against measurement, and it can differ much between functionals and between programs.", "The hull is built from a list of measured and predicted phases of these elements, in the same method. Most of those were relaxed by a learned potential and then loosely by DFT, which in a few left the potential's cell as it was.", "In our tests the cohesive energies of 22 transition metals missed by 0.4 eV per atom on average, and a compound carries its elements' errors in proportion.", "In our tests the cohesive energies of Th to Cm missed by up to 1 eV per atom.", "Without spin–orbit coupling, which lowers free atoms of Tl, Pb, Bi and Po, the cohesive energy is too high.", "A label such as O1 counts that element's sites, in the structure's order.", "Our list of phases has no other structure of this formula, so none was compared.", "Few compounds of Pa have been made, so a missing competing phase is likelier than usual.", "Protactinium has no stable isotope, so this crystal is radioactive.", "Where empty 5f levels set the gap, that in r²SCAN can be far narrower than a hybrid functional's, and we haven't tested it against measurement.", "With spin–orbit coupling a gap in r²SCAN is usually too narrow, so it needn't be nearer the real one than the gap without."], "structure": {"cell": {"a": 7.377, "b": 7.851, "c": 11.015}, "sites": [["Tl", "4e", 0, 0.25, 0.6762], ["Pa", "4a", 0, 0, 0], ["W", "4c", 0.25, 0.25, 0.25], ["O", "4e", 0, 0.25, 0.2954], ["O", "4e", 0, 0.25, 0.9154], ["O", "16j", 0.2007, 0.0765, 0.1332]], "relaxed_in": "r²SCAN", "before_relaxation": {"source": "a calculated one from the Alexandria database", "space_group": "Imma", "cell": {"a": 7.496, "b": 7.943, "c": 11.127}, "sites": [["Tl", "4e", 0, 0.25, 0.6762], ["Pa", "4a", 0, 0, 0], ["W", "4c", 0.25, 0.25, 0.25], ["O", "4e", 0, 0.25, 0.2979], ["O", "4e", 0, 0.25, 0.9184], ["O", "16j", 0.1988, 0.0755, 0.1325]]}}, "values": {"formation_energy_eV_per_atom": -2.639, "energy_above_hull_meV_per_atom": 79, "cohesive_energy_eV_per_atom": 6.36, "band_gap_eV": 2.49, "gap_is_direct": false, "least_direct_gap_eV": 2.5, "density_g_per_cm3": 7.45, "volume_Å3_per_atom": 17.72, "magnetic_order": "none", "formation_energy_with_spin_orbit_eV_per_atom": -2.624, "band_gap_with_spin_orbit_eV": 2.3, "least_direct_gap_with_spin_orbit_eV": 2.4, "dimensions_of_bonding": 3, "is_polar": false, "nearest_neighbours_Å": {"W–O": 1.91, "Pa–O": 2.17, "Tl–O": 2.64}, "neighbours": {"Tl": "1 O at 2.64 Å [4 more O at 3.42 Å]", "Pa": "6 O at 2.17 Å [PaO₆ octahedron, angles 86 to 94°]", "W": "6 O at 1.91 Å [WO₆ octahedron]", "O1": "2 W at 1.91 Å (150° apart)", "O2": "2 Pa at 2.17 Å (129° apart) and 1 Tl at 2.64 Å", "O3": "1 W at 1.91 Å and 1 Pa at 2.17 Å"}, "shortest_distances_of_other_pairs_Å": {"W–W": 3.69, "Pa–W": 3.85, "Pa–Pa": 3.93}, "lowest_mixture_of_other_formulas": [{"formula": "Tl2W2O7", "space_group": "P2_1/c", "share_of_atoms": 0.611, "formation_energy_eV_per_atom": -1.999, "structure_is_by_analogy": true}, {"formula": "Pa2O5", "space_group": "R-3m", "share_of_atoms": 0.389, "formation_energy_eV_per_atom": -3.848, "structure_is_from": "our own calculations"}], "energy_above_that_mixture_meV_per_atom": 79}, "notes_on_the_results": {"notes": ["DFT reaches this structure both by itself and after a learned potential has taken the relaxation's first steps. No distortion of lower symmetry was looked for, except any that an order of spins or orbitals brings, so the crystal may be unstable against one.", "Through its 6 O, Pa shares corners with 2 Pa (Pa–O–Pa 129°) and 4 W. Through its 6 O, W shares corners with 4 Pa and 2 W (W–O–W 150°). That count leaves out Tl.", "The formation energy is relative to hcp Tl, tetragonal Pa, bcc W and O₂ molecules.", "No moments survive from a start with parallel spins.", "The band gap is indirect, from the zone-boundary point k = (0, 0.5, 0.5) to the zone-boundary point k = (0, 0, 1). The least direct gap lies at the zone-boundary point k = (0, 0.5, 0.5). Here k is in the reciprocal axes of the conventional cell."]}, "run_times": {"relaxation_and_ground_state": ["The learned potential PET-MAD, first guess at the structure, which DFT may not use (18 atoms): 12 s on 4 vCPUs (AMD EPYC).", "r²SCAN single point, 3 runs (18 atoms, 3×3×3 k-mesh): from 13 s to 23 s (spin-polarised) on 4 vCPUs (Intel Xeon), summing to 57 s.", "r²SCAN relaxation, 2 runs (18 atoms, 3×3×3 k-mesh): 18 s (5 steps) and 23 s (7 steps) on 4 vCPUs (Intel Xeon).", "r²SCAN relaxation (18 atoms, 5×5×5 k-mesh, 2 steps): 11 s on 16 vCPUs (Intel Xeon).", "r²SCAN single point with band energies (18 atoms, 3×3×3 k-mesh, bands at 56 k-points): 9 s on 16 vCPUs (Intel Xeon).", "r²SCAN single point with band energies (18 atoms, 3×3×3 k-mesh, bands at 31 k-points): 26 s on 4 vCPUs (Intel Xeon).", "r²SCAN+SOC single point with band energies, 2 runs (18 atoms, 3×3×3 k-mesh): 16 s (with a search for the band edges over many further k-points) and 33 s (bands at 10 k-points) on 16 vCPUs (Intel Xeon).", "Together these used 27 vCPU-minutes."]}}